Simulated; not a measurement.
{"formula": "Ba2ZrO4", "space_group": "I4/mmm", "property": "point defect", "of": {"defect": "Ba on Zr's site"}, "method": {"name": "r²SCAN supercell at one k-point, searched from several starting structures in PBEsol, relaxed in VASP, given its energies by single points in our DFT code, corrected for its size, and set against HSE06's band edges", "program": "VASP 6.6.1 for the supercells' structures, with our DFT code for their energies, our DFT code for the band edges and the permittivity, and pydefect 0.10.1 for the correction", "known_error": "This sort of defect wasn't checked systematically, but donors' levels deeper than 0.1 eV were 0.4 eV from measured ones on average, and anion vacancies' 0.6 eV; formation energies were 0.5 eV off for Schottky and Frenkel pairs, nearly all in halides, and a like calculation of neutral oxygen vacancies was 0.8 eV off. All those tests but the oxygen vacancies' had VASP's energies for the supercells, and not our DFT code's. The cells weren't relaxed again in our DFT code, which would usually change the energies only slightly."}, "notes": ["Charges from +2 to −2 were calculated, in a supercell of 63 atoms whose images lie 11.2 Å apart. There, at one mean-value k-point, away from Γ, VASP relaxed 13 defect structures with PBEsol, and then, with r²SCAN, the best at each charge that the defect held. A relaxation stops, often at its first step in the second functional, once it is predicted to gain under 4 meV more in the first or 8 meV in the second, and that gain is counted. One that runs out of steps may have up to 50 meV left. The size correction (after Kumagai and Oba) uses a static permittivity of 20 to 44 by axis.", "This Ba has no valence electron left to give once the defect's charge is −2, so at 0 the further holes are on the host's atoms, some of which may have formed a new bond. Only the nearest neighbours are listed, so longer bonds may be left out. HSE06 often makes so wide a gap too narrow, by a few tenths of an eV or, in the widest, by over 2 eV, so levels may lie further from one edge or both than is given, and one just inside the true gap may be missed. The edges' error also passes into the formation energies of charged states, and of those with a shallow or localised carrier.", "The remaining notes are on the crystal's structure and ground state.", "The gap in r²SCAN is typically 20 to 30% too narrow, by our tests."], "caution": "Some of these results are doubtful; see the notes after them.", "values": {"host_band_gap_eV": 4.6, "stable_charges": [0, -2], "further_charges_may_be_stable": true, "transition_levels": [{"charges": "0/-2", "above_valence_band_eV": 1.64, "below_conduction_band_eV": 2.96}], "formation_energy_with_fermi_level_at_valence_band_top_eV": {"0": 3.58, "-2": 6.86}, "formation_energy_with_fermi_level_in_mid_gap_eV": 2.26, "growth_for_these_energies": {"favours_the_defect": "most", "chemical_potentials_from_elements_at_0_K_eV": {"Ba": -4.42, "Zr": -10.42}, "in_equilibrium_with": ["O₂ gas at 1000 K and 1 bar", "solid BaO from the Materials Project"]}, "opposite_growth": {"chemical_potentials_from_elements_at_0_K_eV": {"Ba": 0.0, "Zr": -1.07}, "in_equilibrium_with": ["elemental Ba", "solid Ba₃Zr₂O₇ from the Materials Project"], "adds_to_formation_energy_eV": 4.94}}, "structure": {"cell": {"a": 4.196, "c": 13.474}, "sites": [["Ba", "4e", 0, 0, 0.3527], ["Zr", "2a", 0, 0, 0], ["O", "4c", 0, 0.5, 0], ["O", "4e", 0, 0, 0.1572]], "relaxed_in": "r²SCAN", "starting_structure": "a calculated one from the Materials Project"}, "ground_state": {"method": "r²SCAN", "program": "our DFT code", "energy_above_hull_meV_per_atom": 0, "magnetic_order": "none"}, "notes_on_the_results": {"notes": ["Aligned by the mean electrostatic potential, HSE06's valence-band top lies 0.74 eV below r²SCAN's, and its conduction-band bottom 0.24 eV above r²SCAN's, whose gap is 3.63 eV with the supercell's settings. Unless it is said below, a deep level stays put while those edges move, so its depth changes by that edge's shift.", "The formation energies and levels are from single points in our DFT code with r²SCAN, at the same k-point, on the structures that VASP relaxed: the perfect cell's and the defect's at charges of +2, +1, 0, −1 and −2, and also as the trapped hole distorts it. The elements' energies are our DFT code's too, as the chemical potentials are. The structures, the spins, the orbitals that decide which states count and the relaxation that follows a capture are VASP's. So are r²SCAN's own gap and band edges above.", "The level (0/−2) takes more than one electron at once, but there the charge −1 lies 0.02 eV higher with its hole self-trapped (and its self-interaction taken out), so near that a negative U isn't shown.", "At a charge of −2, it has 6 O at 2.38 to 2.64 Å, where Zr had 6 O at 2.10 Å, and lies 0.4 Å off the site, and one O atom has moved 1.3 Å off its site. At a charge of 0, it has 6 O at 2.38 to 2.82 Å, where Zr had 6 O at 2.10 Å, and lies 0.7 Å off the site, and one O atom has moved 1.8 Å away from the defect's site. At a charge of +1, with one unpaired electron and 84% of the atoms' spin on two O, it has 6 O at 2.37 to 2.70 Å, where Zr had 6 O at 2.10 Å, and lies 0.5 Å off the site, and one O atom has moved 1.7 Å away from the defect's site.", "The following capture's numbers are only for information, and aren't settled, since one of its two states is never stable. At a charge of −1 the defect can capture an electron from the conduction-band bottom, which frees 2.98 eV. The atoms then move, by 3.8 amu^½ Å in mass-weighted distance, and give 1.38 eV to phonons, so the emission peaks at 1.60 eV. Of that relaxation, 0.43 eV is the correction for the cell's size, mostly for the ions' polarisation beyond it. The motion and its forces are only those within the cell. By the forces that set off that motion, the phonons' mean energy is 54 meV, and so the Huang–Rhys factor is 25. That makes the band 0.65 eV wide at half its height in the cold, and 0.73 eV at 300 K. The two states' parabolas cross 0.46 eV up, which is the classical barrier to capture without light. Any error in HSE06's gap passes into these energies. This capture is at the level (−1/−2), 1.62 eV above the valence-band top and 2.98 eV below the conduction-band bottom. That isn't among the levels above, since the state at a charge of −1 misses being stable by 0.02 eV where it comes nearest. In that state the hole traps itself. It is shared by two O, which close from 2.65 to 2.23 Å and hold 50% and 34% of its orbital. Stiff modes rule the phonons' mean energy, so the Huang–Rhys factor is a lower bound. In our tests in GaN, this method's emission peaks were 0.15 to 0.9 eV too low.", "At a charge of +1, but for the move of the valence-band top to HSE06's, holes are bound hardly more deeply than in the perfect crystal, if at all, and may lie on the host. So that charge isn't counted. Whether a charge more positive than 0 is stable isn't known, since that turns on an energy that this method can't give.", "These numbers aren't settled, and are only for information. With the Fermi level at the valence-band top, the formation energy came out at 3.50 eV at a charge of +2 and 2.37 eV at +1. Counted from the valence-band top, the runs put the level (+1/0) at 1.21 eV.", "With the Fermi level at the valence-band top, the formation energy is 5.24 eV at a charge of −1. By these runs that charge is never stable.", "O₂ is taken as no richer than at 1000 K and 1 bar, and all else is at 0 K. With the Fermi level less than 1.17 eV below the conduction-band bottom its energy is below zero, so it would form until it had pushed the Fermi level back."]}, "run_times": {"this_property": ["Our DFT code, r²SCAN single point, 8 runs: from 6 s (7 atoms, 72 k-points) to 41 s (63 atoms, 1 k-point, spin-polarised, charged cell) on 4 vCPUs, summing to 3.3 min.", "Our DFT code, HSE06 single point with band energies (7 atoms, 75 k-points, bands at 3 k-points): 19 s on 16 vCPUs (AMD EPYC).", "Our DFT code, r²SCAN single point with band energies, 2 runs (7 atoms, 147 k-points): 5 s (bands at 19 k-points) and 6 s (bands at 4 k-points) on 4 vCPUs.", "Our DFT code, r²SCAN DFPT Γ-point phonons, permittivity and Born charges with their ground state (7 atoms, 72 k-points, 72-point k-mesh for the density and further k-points of its own for the field's response): 48 s on 4 vCPUs (Intel Xeon Platinum 8259CL).", "pydefect, finite-size charge corrections, 23 runs: 2 to 5 s each on 4 vCPUs (AMD EPYC), summing to 71 s.", "Its runs, timed or not, include those on the perfect crystal, and any on an element, but not those behind its hull of competing phases."]}}